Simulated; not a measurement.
{"property": "adsorption energy", "adsorbate": "Zr(NEt2)4", "adsorbate_name": "tetrakis(diethylamido)zirconium", "adsorbate_formula": "C16H40N4Zr", "surface": "bare Cu(111)", "series": ["Adsorption of compounds of Zr on bare Cu(111), changing the ligands", "Adsorption of Zr(NEt2)4 on the metals, nitrides and oxides that meet in selective deposition, changing the surface"], "definition": "The energy of the slab with one adsorbate, less those of the relaxed clean slab and the free adsorbate, so that a negative one means binding. It has no zero-point, thermal or spin–orbit term.", "method": "Plane-wave PAW DFT, with a dipole correction and Gaussian smearing of 0.2 eV, extrapolated to none. r²SCAN+rVV10 relaxed the slabs at a cutoff of 570 eV with a shifted 2×2 mesh, and their energies are single points with a shifted 3×3 mesh. rev-vdW-DF2 and vdW-DF2 each relaxed the lowest structure and its references again, with no search of its own (so a looser form may be lower in it) and with the slab scaled to its own lattice, at 510 eV (570 for vdW-DF2). The free adsorbate is in a box, at Γ with 0.01 eV of smearing, relaxed from a conformer that the learned potential OrbMol chose. The DFT code's cutoffs are the middle of a smooth edge, and its single points have its search for lower electronic states. The slab's runs have no spin.", "slab": "The slab was cut from the bulk crystal, with 4 atomic layers. The lowest 2 are held at the bulk's places. Its pattern was then repeated in a wider cell. Its cell has 108 Cu, and one adsorbate on one side, which is 0.67 per nm².", "search": "The learned potential PET-MAD with D3 and another learned potential proposed poses from 240 starts and 48 further moves. DFT took a few steps in 10 trials, and went on to relax 4. The search was for the whole molecule, and didn't look for its reactions, whose products may lie much lower. Starts were put in contact, so a barrier may lie between the gas and a structure here.", "known_errors": "Against 16 measured energies of NH₃ and small organic molecules on Cu, Ag, Au and Pt, r²SCAN+rVV10 failed our check. It missed them by 0.22 eV on average (31% of their mean), always binding too strongly, and changes between like cases by 0.22 eV (42%). The other methods' errors in the energies were 11% in rev-vdW-DF2, 34% in vdW-DF2 and 55% in RPBE (4 cases). None of those adsorbates had Zr. Against the RPA on its own structures, on Cu, Ru, Mo and TiN, r²SCAN+rVV10 bound molecules more strongly by 0.42 eV on average (44%, in 38 cases), and atoms and radicals by 0.45 eV (12%, in 17). rev-vdW-DF2 did so by 21% and 13%. In 70 random cases, two searches that were at least as thorough as this one differed by over 0.05 eV in five (by up to 1.2 eV, or about 50%), and in a sixth only one of them found a minimum with the molecule whole. So a lower structure is missed in a few per cent or more. In 25 cases, 1.3 to 2 times the area moved the energy by 0.02 eV on average (1%), and 0.19 at most. On ten metallic faces two more held layers moved CO's and O's energies by 0.06 eV on average (2%), and by 0.13 at most.", "adsorption_energy_eV": {"r²SCAN+rVV10": -1.76, "rev-vdW-DF2": -1.32, "vdW-DF2": -1.05}, "agreement": "The 3 functionals agree on the sign. They span 0.71 eV, or 40% of r²SCAN+rVV10's value.", "log10_of_the_desorption_rate_per_s": {"about": "Only an estimate, which takes the binding energy for the barrier. Its prefactor of 1e16 per second is assumed, and could be off by two or three powers of ten. Each 0.1 eV of error in the energy is about another, and r²SCAN+rVV10 mostly binds too strongly, so the true rate is probably higher, and may lie outside the range. A reaction may come first.", "150 °C": {"r²SCAN+rVV10": -5, "range_over_the_functionals": [-5, 3]}, "300 °C": {"r²SCAN+rVV10": 1, "range_over_the_functionals": [1, 7]}}, "in_r²SCAN+rVV10": {"geometry": {"about": "A bond here is a distance within 0.4 Å of the sum of two covalent radii, or 0.3 Å with H, and a partial one within about 0.7 Å.", "binding": "Its H is near enough to the surface's Cu for a long or partial bond.", "bonds_to_the_surface": {"adsorbate H (which had bonds to 1 C) to surface Cu": {"ang": [2.03], "bond_index_ICOBI": [0.04]}}, "height_of_its_lowest_C_over_the_outermost_Cu_ang": 2.89, "its_most_changed_bonds_free_and_adsorbed_ang": {"Zr–N": [[2.076, 2.105], [2.063, 2.082], [2.062, 2.068], [2.06, 2.064]], "C–H": [[1.104, 1.132], [1.103, 1.127], [1.101, 1.115], [1.104, 1.117]], "C–N": [[1.452, 1.432], [1.453, 1.463], [1.454, 1.444], [1.445, 1.439]]}, "largest_move_in_the_slab_but_for_H_ang": {"Cu": 0.03}, "shortest_distance_to_its_periodic_images_ang": 3.88}, "parts_of_the_energy_eV": {"straining_the_slab": 0.01, "straining_the_adsorbate": 0.36, "between_its_periodic_images_without_the_slab": -0.04, "joining_the_two_in_those_shapes": -2.09}, "rVV10's_term_within_the_whole_eV": -1.26, "bader_charges_e": {"net_on_the_adsorbate's_atoms": 0.03, "at_its_closest_bonds_before_and_after": {"adsorbate H (which had bonds to 1 C)": [-0.03, -0.05], "surface Cu": [-0.03, 0.0]}}, "dipole_of_the_free_adsorbate_debye": 0.61, "work_function_clean_and_covered_eV": [4.94, 3.94], "d_band_centre_of_the_clean_site_from_the_fermi_level_eV": {"Cu": -2.6}, "other_relaxed_structures": [{"binding": "1 of its N is bonded to 1 Cu of the surface; its Zr is bonded to 1 Cu of the surface.", "closest_bonds": ["adsorbate N (which had bonds to 2 C and 1 Zr) to surface Cu, 2.09 Å", "adsorbate Zr (which had bonds to 4 N) to surface Cu, 3.33 Å"], "energy_from_the_same_zero_eV": -1.72}, {"binding": "Its Zr is bonded to 1 Cu of the surface.", "closest_bonds": ["adsorbate Zr (which had bonds to 4 N) to surface Cu, 3.46 Å"], "energy_from_the_same_zero_eV": -1.7}], "structure": {"about": "In Å, from the slab's nearest atom, with z along the outward normal.", "cell_ang": [[13.081, 0.0, 0.0], [-6.541, 11.329, 0.0], [0.0, 0.0, 30.0]], "adsorbate": ["Zr 3.34 1.31 3.86", "C 7.26 -0.15 3.97", "C 6.07 0.02 3.04", "N 4.76 -0.17 3.63", "C 4.57 -1.47 4.27", "C 4.72 -2.67 3.35", "H 7.19 0.51 4.84", "H 7.36 -1.18 4.33", "H 8.18 0.10 3.43", "H 6.10 1.03 2.60", "H 6.21 -0.66 2.18", "H 5.27 -1.58 5.12", "H 3.57 -1.47 4.72", "H 4.04 -2.59 2.49", "H 5.73 -2.76 2.96", "H 4.48 -3.60 3.88", "C 2.68 3.33 7.37", "C 2.20 2.16 6.52", "N 3.27 1.37 5.92", "C 4.23 0.82 6.86", "C 3.62 -0.18 7.85", "H 1.84 3.95 7.68", "H 3.38 3.96 6.81", "H 3.19 3.00 8.28", "H 1.53 1.53 7.12", "H 1.58 2.56 5.71", "H 4.73 1.62 7.43", "H 5.01 0.32 6.29", "H 3.11 -0.99 7.31", "H 2.90 0.29 8.51", "H 4.40 -0.62 8.47", "C 6.58 3.87 3.39", "C 5.40 3.33 4.19", "N 4.17 3.17 3.42", "C 3.63 4.40 2.89", "C 3.25 5.47 3.90", "H 6.78 3.25 2.51", "H 6.40 4.89 3.04", "H 7.49 3.89 4.00", "H 5.23 3.96 5.07", "H 5.68 2.35 4.60", "H 2.75 4.15 2.28", "H 4.34 4.86 2.16", "H 4.11 5.83 4.46", "H 2.80 6.32 3.38", "H 2.52 5.08 4.62", "C 1.16 -1.43 3.30", "C 0.47 -0.10 3.09", "N 1.32 1.03 3.33", "C 0.65 2.30 3.17", "C -0.67 2.49 3.90", "H 2.08 -1.49 2.70", "H 0.52 -2.25 3.00", "H 1.42 -1.56 4.36", "H 0.09 -0.06 2.03", "H -0.44 -0.06 3.69", "H 0.46 2.49 2.08", "H 1.35 3.10 3.46", "H -0.98 3.53 3.81", "H -0.59 2.23 4.96", "H -1.46 1.88 3.46"], "nearest_atoms_of_the_slab": ["Cu 0.00 0.00 0.00", "Cu 0.01 2.53 0.01", "Cu 4.38 5.05 -0.01", "Cu 6.56 -1.25 -0.01", "Cu 2.18 3.78 -0.03", "Cu 4.37 -2.52 -0.01", "Cu 6.56 3.78 -0.01", "Cu 6.56 1.27 -0.02", "Cu 2.19 -1.26 -0.01", "Cu 4.36 0.00 0.01", "Cu 2.21 1.26 0.01", "Cu 0.01 -2.52 -0.01", "Cu 4.37 2.51 0.02", "Cu 2.18 6.31 -0.01", "Cu 6.55 -3.77 0.00", "Cu 8.73 2.52 0.00", "Cu -2.18 -1.26 0.00", "Cu -2.18 1.27 0.00", "Cu 0.01 5.05 0.00", "Cu 2.19 -3.78 -0.01", "Cu 6.55 6.30 -0.01", "Cu 8.73 0.01 0.00", "Cu 4.37 7.56 0.00", "Cu 4.37 -5.04 0.00", "Cu -2.18 3.78 0.00", "Cu 8.73 5.04 0.00", "Cu 8.73 -2.51 0.00"]}}, "as_the_other_functionals_relaxed_it": {"rev-vdW-DF2": {"lattice_longer_by_percent": 1.3, "distance_from_its_H_to_Cu_ang": 2.12}, "vdW-DF2": {"lattice_longer_by_percent": 5.4, "binding": "No atom of it is within bonding distance of the surface, and it has no ordinary hydrogen bond.", "distance_from_its_H_to_Cu_ang": 2.5}}, "orbital_levels_from_the_vacuum_eV": {"about": "An empty level within 1.2 eV of the vacuum is left out.", "r²SCAN+rVV10": {"free_adsorbate": {"highest_filled": -4.5}}}, "runs_below": "They are those on the slab with its adsorbate, and any that ran out of memory. The references' had like inputs, and are left out with their warnings. The first steps were stopped after six on purpose, which the DFT code can call a failure.", "run_times": ["relaxations with a learned potential, and not DFT (169 atoms): 101 s on one shared H100.", "search for poses with the learned potential PET-MAD-S 1.6.0 and D3 (169 atoms): 3,565 s on 16 vCPUs (AMD EPYC).", "r²SCAN+rVV10 first steps from several poses in the DFT code, 3 runs (169 atoms): 1,890 to 3,609 s each on 8 vCPUs (AMD EPYC, Intel Xeon).", "r²SCAN+rVV10 relaxation, 4 runs (169 atoms): 1,231 to 1,576 s each on 8 vCPUs (AMD EPYC).", "r²SCAN+rVV10 single point, 4 runs (169 atoms): 614 to 1,406 s each on 16 vCPUs (AMD EPYC, Intel Xeon).", "rev-vdW-DF2 relaxation (169 atoms): 1,448 s on 8 vCPUs (AMD EPYC).", "rev-vdW-DF2 single point (169 atoms): 134 s on 32 vCPUs (AMD EPYC).", "run in the DFT code that needed more memory, 2 runs: 63 to 227 s each on 8 vCPUs (Intel Xeon).", "vdW-DF2 relaxation (169 atoms): 1,225 s on 16 vCPUs (AMD EPYC).", "vdW-DF2 single point (169 atoms): 532 s on 32 vCPUs (Intel Xeon)."]}